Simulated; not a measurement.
{"material": "amorphous Si₀.₆Hf₀.₄O₂ on Ge", "family": "amorphous insulators on silicon, germanium and other cubic channels", "design": {"channel": "Ge", "host": "Si", "guest": "Hf", "share": 0.4, "nitrogen": 0}, "what": "one periodic stack of amorphous Si₀.₆Hf₀.₄O₂ and Ge(001), with two interfaces", "formula": "Hf18Ge88O106Si27", "method": "A stack is periodic, with two abrupt interfaces on Ge(001), and has no native oxide, interlayer, hydrogen or fixed charge. The insulator has just enough extra anions to take the electrons of the faces' cut bonds. The insulator was melted and quenched between the faces by the learned potential PET-MAD, with every mass set to 25 u, under restraints that keep the channel whole, its back bonds free of anions, the anions apart and the film unpolarised. Then r²SCAN relaxed it for up to about eight steps at one k-point, with the channel's inner planes held, and lined up the two sides by the potentials at their atoms. The insulator's edges are medians over 6 cells of the glass alone, which PET-MAD quenched and r²SCAN relaxed. They are from PBE0 with 1/ε∞ of exact exchange, in one snapshot of PET-MAD's zero-point and 300 K vibrations. The channel's edges are HSE06's at r²SCAN's lattice, with the valence edge raised as spin–orbit coupling raises r²SCAN's. The code is our DFT code, but for the channel's lattice and spin–orbit shift and the glass's ε∞, which are VASP's.", "check_against_measurements": {"summary": "This method failed its check, against internal photoemission from one group on 12 channels and photoemission from seven groups on silicon. Between channels, a change in the insulator's conduction edge over the channel's valence edge was 0.68 eV off (root mean square), where 0.5 was allowed and predicting no change gives 0.70. A change of insulator was 0.69 eV off for electrons, against 0.64, and 0.87 for holes, against 0.92. Without silica, both were about twice as far off as predicting no change. Against internal photoemission, the conduction edges of insulators other than silica lay 0.5 eV too low on silicon, on average, and 0.5 eV too high on germanium. Barriers for holes were 0.7 eV too high on average, and Al₂O₃'s and HfO₂'s on silicon 0.9 to 2.3 eV too high. Nine of the alloy channels weren't compared, SiGe among them. The channel's gap, which the barrier for electrons subtracts, is unchecked, as are the density, the permittivity and the bonds.", "properties": {}}, "caveats": ["The potential feels no long-range field, and it sets where the ions near the interface end up, and so the interface's dipole. Melting eight pairs again in r²SCAN moved their mean barriers by up to 0.7 eV, and the standard errors leave that out.", "A stack has a gap if r²SCAN gives it over 0.3 eV at its one k-point. The others are averaged in, and the mean is unsound if they are the majority.", "By our own rule, a cell is partly crystallised if its cations' strongest Bragg peak is over half a perfect crystal's. Glassy ones have 0.15 to 0.4 of it, and some lie between.", "The hybrid's gaps of these glasses can miss those of real films by about 2 eV either way. Silica's is 9.9 eV against a measured 8.9 (Afanas'ev and Stesmans, 2000)."], "this_stack": {"electron_barrier_ev": 2.736, "hole_barrier_ev": 4.627, "r2scan_gap_at_one_k_point_ev": 0.304}, "mean_of_all_stacks": {"electron_barrier_ev": 3.503, "hole_barrier_ev": 3.859, "percent_with_a_gap": 100.0}, "partly_crystallised": false, "strongest_bragg_peak_of_the_cations": 0.258, "mean_atom_of_the_channel_faces": {"bonds_to_insulator_anions": 2.125, "bonds_to_insulator_cations": 0.0, "bonds_along_the_face": 0.0, "share_with_under_four_bonds": 0.0}, "largest_force_left_ev_angstrom": 0.098, "quench_ps": 13.8, "structure_from_learned_potential": {"lattice_angstrom": [[11.361, 0.0, 0.0], [0.0, 11.361, 0.0], [0.0, 0.0, 33.899]], "sites_fractional": [["Ge", 0.0675, 0.998, 0.4304], ["Ge", 0.231, 0.2354, 0.4248], ["Ge", 0.0347, 0.5216, 0.4108], ["Ge", 0.2366, 0.7168, 0.4192], ["Ge", 0.5409, 0.0236, 0.4271], ["Ge", 0.754, 0.2294, 0.4317], ["Ge", 0.5135, 0.521, 0.4228], ["Ge", 0.7428, 0.7145, 0.4192], ["Ge", 0.1426, 0.3746, 0.3749], ["Ge", 0.3872, 0.1255, 0.3843], ["Ge", 0.1371, 0.8641, 0.3773], ["Ge", 0.378, 0.6187, 0.3766], ["Ge", 0.6344, 0.3697, 0.3853], ["Ge", 0.8898, 0.1127, 0.3865], ["Ge", 0.6391, 0.8789, 0.3824], ["Ge", 0.8808, 0.6216, 0.3735], ["Ge", 0.9999, 0.2475, 0.3386], ["Ge", 0.2581, 0.0037, 0.338], ["Ge", 0.0008, 0.7548, 0.3347], ["Ge", 0.2574, 0.5014, 0.3333], ["Ge", 0.503, 0.2534, 0.3394], ["Ge", 0.7576, 0.0035, 0.3385], ["Ge", 0.5045, 0.7558, 0.3386], ["Ge", 0.748, 0.4934, 0.3366], ["Ge", 0.125, 0.125, 0.2932], ["Ge", 0.375, 0.375, 0.2932], ["Ge", 0.125, 0.625, 0.2932], ["Ge", 0.375, 0.875, 0.2932], ["Ge", 0.625, 0.125, 0.2932], ["Ge", 0.875, 0.375, 0.2932], ["Ge", 0.625, 0.625, 0.2932], ["Ge", 0.875, 0.875, 0.2932], ["Ge", 0.0, 0.0, 0.2514], ["Ge", 0.25, 0.25, 0.2514], ["Ge", 0.0, 0.5, 0.2514], ["Ge", 0.25, 0.75, 0.2514], ["Ge", 0.5, 0.0, 0.2514], ["Ge", 0.75, 0.25, 0.2514], ["Ge", 0.5, 0.5, 0.2514], ["Ge", 0.75, 0.75, 0.2514], ["Ge", 0.125, 0.375, 0.2095], ["Ge", 0.375, 0.125, 0.2095], ["Ge", 0.125, 0.875, 0.2095], ["Ge", 0.375, 0.625, 0.2095], ["Ge", 0.625, 0.375, 0.2095], ["Ge", 0.875, 0.125, 0.2095], ["Ge", 0.625, 0.875, 0.2095], ["Ge", 0.875, 0.625, 0.2095], ["Ge", 0.0, 0.25, 0.1676], ["Ge", 0.25, 0.0, 0.1676], ["Ge", 0.0, 0.75, 0.1676], ["Ge", 0.25, 0.5, 0.1676], ["Ge", 0.5, 0.25, 0.1676], ["Ge", 0.75, 0.0, 0.1676], ["Ge", 0.5, 0.75, 0.1676], ["Ge", 0.75, 0.5, 0.1676], ["Ge", 0.125, 0.125, 0.1257], ["Ge", 0.375, 0.375, 0.1257], ["Ge", 0.125, 0.625, 0.1257], ["Ge", 0.375, 0.875, 0.1257], ["Ge", 0.625, 0.125, 0.1257], ["Ge", 0.875, 0.375, 0.1257], ["Ge", 0.625, 0.625, 0.1257], ["Ge", 0.875, 0.875, 0.1257], ["Ge", 0.0034, 0.9958, 0.0876], ["Ge", 0.2565, 0.2431, 0.0823], ["Ge", 0.0093, 0.4928, 0.0861], ["Ge", 0.2504, 0.7496, 0.0835], ["Ge", 0.4976, 0.0013, 0.0803], ["Ge", 0.7409, 0.258, 0.0879], ["Ge", 0.4915, 0.5094, 0.0821], ["Ge", 0.7491, 0.7448, 0.0835], ["Ge", 0.1246, 0.3651, 0.0438], ["Ge", 0.364, 0.1198, 0.0333], ["Ge", 0.1065, 0.8588, 0.0452], ["Ge", 0.3635, 0.6274, 0.0369], ["Ge", 0.621, 0.3796, 0.0453], ["Ge", 0.8645, 0.1219, 0.0553], ["Ge", 0.6276, 0.8732, 0.0403], ["Ge", 0.8744, 0.6008, 0.0465], ["Ge", 0.9778, 0.2399, 0.0126], ["Ge", 0.1812, 0.0215, 0.0022], ["Ge", 0.9274, 0.7627, 0.0043], ["Ge", 0.2222, 0.4945, 0.9975], ["Ge", 0.5283, 0.2396, 0.0012], ["Ge", 0.7683, 0.0052, 0.0061], ["Ge", 0.4831, 0.7721, 0.9989], ["Ge", 0.7772, 0.4558, 0.0016], ["Si", 0.2645, 0.3465, 0.9136], ["Hf", 0.2247, 0.3625, 0.817], ["O", 0.9437, 0.9657, 0.5652], ["O", 0.3848, 0.6743, 0.7712], ["O", 0.745, 0.5352, 0.9578], ["O", 0.7944, 0.7335, 0.8353], ["O", 0.9052, 0.0266, 0.6619], ["Si", 0.4705, 0.6503, 0.8761], ["O", 0.8404, 0.5579, 0.6603], ["O", 0.2331, 0.2442, 0.4774], ["O", 0.6434, 0.1282, 0.4488], ["O", 0.3172, 0.2215, 0.8192], ["Si", 0.6739, 0.8052, 0.7136], ["O", 0.8529, 0.3164, 0.984], ["O", 0.3093, 0.9564, 0.7441], ["Hf", 0.3751, 0.7982, 0.7304], ["Hf", 0.6126, 0.0734, 0.8489], ["O", 0.1469, 0.3828, 0.685], ["O", 0.7984, 0.1466, 0.7169], ["Si", 0.5395, 0.5595, 0.5977], ["Si", 0.5383, 0.4764, 0.5112], ["Hf", 0.0847, 0.6446, 0.7672], ["O", 0.9331, 0.5968, 0.7342], ["O", 0.6696, 0.5262, 0.5025], ["O", 0.8875, 0.4987, 0.5084], ["Si", 0.3419, 0.5845, 0.8037], ["Hf", 0.9133, 0.7937, 0.5683], ["O", 0.3611, 0.2129, 0.737], ["O", 0.5131, 0.5237, 0.8941], ["O", 0.0886, 0.5642, 0.9814], ["O", 0.4961, 0.213, 0.5966], ["Hf", 0.9824, 0.9603, 0.9392], ["Si", 0.7897, 0.6023, 0.503], ["Hf", 0.4097, 0.2235, 0.545], ["O", 0.9161, 0.9203, 0.9999], ["O", 0.964, 0.4178, 0.4411], ["O", 0.2493, 0.2926, 0.5497], ["O", 0.0942, 0.1286, 0.5357], ["Si", 0.0541, 0.1183, 0.8087], ["O", 0.9424, 0.1785, 0.7859], ["Si", 0.2357, 0.4922, 0.6921], ["O", 0.8044, 0.6942, 0.5391], ["O", 0.0734, 0.743, 0.5602], ["O", 0.0913, 0.2138, 0.8442], ["O", 0.0617, 0.6136, 0.9018], ["Hf", 0.7269, 0.1986, 0.9417], ["Si", 0.0838, 0.8813, 0.8539], ["O", 0.5395, 0.8333, 0.7252], ["O", 0.3967, 0.4486, 0.8022], ["O", 0.6734, 0.6027, 0.6075], ["O", 0.5485, 0.3339, 0.7327], ["O", 0.6647, 0.9153, 0.8659], ["O", 0.9485, 0.5876, 0.8066], ["Si", 0.5291, 0.298, 0.6323], ["Hf", 0.3189, 0.9267, 0.4927], ["O", 0.5859, 0.3146, 0.9571], ["O", 0.968, 0.3273, 0.9004], ["Si", 0.328, 0.6755, 0.6378], ["O", 0.4563, 0.6546, 0.6193], ["O", 0.8547, 0.5261, 0.8787], ["O", 0.3399, 0.7501, 0.6783], ["O", 0.1263, 0.6179, 0.4391], ["Hf", 0.7215, 0.2982, 0.7105], ["O", 0.8127, 0.6892, 0.4654], ["O", 0.5039, 0.5484, 0.5519], ["O", 0.7414, 0.3371, 0.9023], ["O", 0.1585, 0.9735, 0.4717], ["O", 0.5751, 0.7056, 0.8499], ["O", 0.1693, 0.9451, 0.5791], ["O", 0.1732, 0.5809, 0.7223], ["O", 0.5689, 0.2868, 0.8415], ["O", 0.1545, 0.0908, 0.776], ["O", 0.6573, 0.5165, 0.806], ["O", 0.7765, 0.7519, 0.9842], ["Si", 0.0573, 0.219, 0.8924], ["Hf", 0.2997, 0.8468, 0.9248], ["Si", 0.8558, 0.3879, 0.878], ["O", 0.7331, 0.7446, 0.7522], ["Si", 0.8471, 0.0159, 0.7055], ["O", 0.1036, 0.1462, 0.4184], ["O", 0.4762, 0.9573, 0.4672], ["O", 0.4318, 0.7533, 0.9059], ["O", 0.2201, 0.4098, 0.8737], ["Hf", 0.3482, 0.0999, 0.7793], ["O", 0.2089, 0.9004, 0.8758], ["O", 0.7244, 0.2846, 0.7749], ["O", 0.6106, 0.6404, 0.4299], ["O", 0.3949, 0.8806, 0.9752], ["O", 0.033, 0.994, 0.83], ["O", 0.1617, 0.9563, 0.9537], ["O", 0.2721, 0.4266, 0.9538], ["Si", 0.82, 0.2294, 0.8052], ["Si", 0.045, 0.0524, 0.6563], ["O", 0.4282, 0.275, 0.6661], ["O", 0.1429, 0.7995, 0.751], ["O", 0.7661, 0.1228, 0.8302], ["O", 0.1146, 0.3404, 0.7715], ["O", 0.2977, 0.8115, 0.5361], ["O", 0.5208, 0.3381, 0.5203], ["O", 0.8183, 0.2847, 0.477], ["Si", 0.7033, 0.6731, 0.9527], ["O", 0.6513, 0.2824, 0.6584], ["Hf", 0.5481, 0.3542, 0.8967], ["O", 0.3938, 0.2914, 0.9088], ["O", 0.567, 0.68, 0.9669], ["O", 0.2433, 0.7443, 0.609], ["Si", 0.0953, 0.6565, 0.9443], ["O", 0.1717, 0.2373, 0.9202], ["O", 0.9933, 0.0993, 0.905], ["O", 0.8172, 0.0474, 0.9547], ["O", 0.0029, 0.7623, 0.9579], ["O", 0.947, 0.9709, 0.7367], ["O", 0.3587, 0.632, 0.8478], ["O", 0.369, 0.07, 0.5264], ["O", 0.0355, 0.3295, 0.5101], ["O", 0.3113, 0.7827, 0.4567], ["O", 0.2721, 0.5494, 0.6509], ["Hf", 0.1209, 0.9581, 0.7295], ["O", 0.226, 0.7099, 0.947], ["Si", 0.8596, 0.514, 0.7042], ["Si", 0.9253, 0.3803, 0.4849], ["O", 0.7397, 0.4912, 0.7302], ["Si", 0.7595, 0.6625, 0.6394], ["O", 0.1202, 0.9393, 0.6716], ["O", 0.8499, 0.7551, 0.6208], ["O", 0.0746, 0.7612, 0.8282], ["O", 0.5233, 0.4344, 0.6197], ["O", 0.9826, 0.8551, 0.8891], ["Si", 0.0654, 0.0392, 0.571], ["Hf", 0.5682, 0.3812, 0.7927], ["O", 0.3504, 0.4387, 0.7157], ["Si", 0.6889, 0.7762, 0.8645], ["O", 0.6842, 0.7189, 0.6758], ["O", 0.4593, 0.5027, 0.4717], ["O", 0.8561, 0.3377, 0.8335], ["Si", 0.1513, 0.2494, 0.5177], ["O", 0.0812, 0.1378, 0.6952], ["O", 0.6105, 0.1422, 0.9038], ["O", 0.0573, 0.1216, 0.9881], ["O", 0.0634, 0.1102, 0.6139], ["O", 0.202, 0.5509, 0.8016], ["O", 0.8994, 0.3717, 0.7042], ["O", 0.6487, 0.1348, 0.9936], ["Hf", 0.9474, 0.6653, 0.8604], ["Si", 0.1989, 0.8079, 0.5692], ["O", 0.7368, 0.9288, 0.7048], ["Hf", 0.0546, 0.292, 0.7203], ["O", 0.4909, 0.0504, 0.8082], ["Si", 0.4188, 0.3152, 0.7107], ["Hf", 0.7852, 0.6081, 0.7806], ["O", 0.7271, 0.7276, 0.909]]}, "structure_after_r2scan": {"lattice_angstrom": [[11.361, 0.0, 0.0], [0.0, 11.361, 0.0], [0.0, 0.0, 33.899]], "sites_fractional": [["Ge", 0.0656, 0.0017, 0.4218], ["Ge", 0.2306, 0.2366, 0.4183], ["Ge", 0.0307, 0.5241, 0.4071], ["Ge", 0.2347, 0.717, 0.415], ["Ge", 0.5364, 0.0261, 0.4222], ["Ge", 0.7503, 0.2293, 0.427], ["Ge", 0.5138, 0.5201, 0.4191], ["Ge", 0.74, 0.7151, 0.4137], ["Ge", 0.1397, 0.3787, 0.3723], ["Ge", 0.3877, 0.1283, 0.3811], ["Ge", 0.1378, 0.8624, 0.3737], ["Ge", 0.3771, 0.6164, 0.375], ["Ge", 0.6355, 0.3705, 0.3836], ["Ge", 0.8868, 0.1132, 0.3852], ["Ge", 0.6368, 0.8811, 0.3802], ["Ge", 0.879, 0.6227, 0.3703], ["Ge", 0.9987, 0.2467, 0.3375], ["Ge", 0.258, 0.0042, 0.336], ["Ge", 0.001, 0.7545, 0.3326], ["Ge", 0.2569, 0.5022, 0.3314], ["Ge", 0.5048, 0.2554, 0.3374], ["Ge", 0.7576, 0.0036, 0.3368], ["Ge", 0.5036, 0.7544, 0.3373], ["Ge", 0.7471, 0.4934, 0.3346], ["Ge", 0.125, 0.125, 0.2932], ["Ge", 0.375, 0.375, 0.2932], ["Ge", 0.125, 0.625, 0.2932], ["Ge", 0.375, 0.875, 0.2932], ["Ge", 0.625, 0.125, 0.2932], ["Ge", 0.875, 0.375, 0.2932], ["Ge", 0.625, 0.625, 0.2932], ["Ge", 0.875, 0.875, 0.2932], ["Ge", 0.0, 0.0, 0.2514], ["Ge", 0.25, 0.25, 0.2514], ["Ge", 0.0, 0.5, 0.2514], ["Ge", 0.25, 0.75, 0.2514], ["Ge", 0.5, 0.0, 0.2514], ["Ge", 0.75, 0.25, 0.2514], ["Ge", 0.5, 0.5, 0.2514], ["Ge", 0.75, 0.75, 0.2514], ["Ge", 0.125, 0.375, 0.2095], ["Ge", 0.375, 0.125, 0.2095], ["Ge", 0.125, 0.875, 0.2095], ["Ge", 0.375, 0.625, 0.2095], ["Ge", 0.625, 0.375, 0.2095], ["Ge", 0.875, 0.125, 0.2095], ["Ge", 0.625, 0.875, 0.2095], ["Ge", 0.875, 0.625, 0.2095], ["Ge", 0.0, 0.25, 0.1676], ["Ge", 0.25, 0.0, 0.1676], ["Ge", 0.0, 0.75, 0.1676], ["Ge", 0.25, 0.5, 0.1676], ["Ge", 0.5, 0.25, 0.1676], ["Ge", 0.75, 0.0, 0.1676], ["Ge", 0.5, 0.75, 0.1676], ["Ge", 0.75, 0.5, 0.1676], ["Ge", 0.125, 0.125, 0.1257], ["Ge", 0.375, 0.375, 0.1257], ["Ge", 0.125, 0.625, 0.1257], ["Ge", 0.375, 0.875, 0.1257], ["Ge", 0.625, 0.125, 0.1257], ["Ge", 0.875, 0.375, 0.1257], ["Ge", 0.625, 0.625, 0.1257], ["Ge", 0.875, 0.875, 0.1257], ["Ge", 0.001, 0.9978, 0.0864], ["Ge", 0.252, 0.2459, 0.0815], ["Ge", 0.0059, 0.4956, 0.0847], ["Ge", 0.248, 0.7515, 0.0818], ["Ge", 0.496, 0.0019, 0.0798], ["Ge", 0.7404, 0.2591, 0.0871], ["Ge", 0.4904, 0.5104, 0.0811], ["Ge", 0.7465, 0.7456, 0.0825], ["Ge", 0.1196, 0.3665, 0.0409], ["Ge", 0.3583, 0.1209, 0.0322], ["Ge", 0.1031, 0.8621, 0.0425], ["Ge", 0.3607, 0.6272, 0.0337], ["Ge", 0.6217, 0.3815, 0.0432], ["Ge", 0.8605, 0.1226, 0.0524], ["Ge", 0.6238, 0.8737, 0.0382], ["Ge", 0.8724, 0.6046, 0.0435], ["Ge", 0.9717, 0.2402, 0.0087], ["Ge", 0.1733, 0.0234, 0.9988], ["Ge", 0.93, 0.7663, 0.002], ["Ge", 0.2165, 0.4945, 0.9931], ["Ge", 0.5234, 0.2397, 0.0012], ["Ge", 0.7631, 0.0058, 0.0031], ["Ge", 0.4812, 0.7717, 0.9953], ["Ge", 0.7751, 0.4591, 0.9978], ["Si", 0.2518, 0.3502, 0.9086], ["Hf", 0.2022, 0.3706, 0.8112], ["O", 0.9358, 0.97, 0.5548], ["O", 0.3707, 0.6797, 0.765], ["O", 0.7411, 0.538, 0.9536], ["O", 0.7782, 0.7465, 0.8305], ["O", 0.8841, 0.0277, 0.6589], ["Si", 0.4567, 0.6483, 0.872], ["O", 0.8187, 0.5864, 0.6569], ["O", 0.2211, 0.2423, 0.4705], ["O", 0.6386, 0.13, 0.4431], ["O", 0.3046, 0.2383, 0.8078], ["Si", 0.6551, 0.8413, 0.7118], ["O", 0.8471, 0.3168, 0.9788], ["O", 0.2916, 0.9686, 0.7345], ["Hf", 0.3541, 0.8052, 0.7252], ["Hf", 0.5899, 0.0752, 0.8455], ["O", 0.1227, 0.3671, 0.6815], ["O", 0.8308, 0.1828, 0.7113], ["Si", 0.5361, 0.5678, 0.5942], ["Si", 0.5328, 0.4836, 0.5077], ["Hf", 0.0651, 0.6532, 0.7636], ["O", 0.9053, 0.632, 0.7306], ["O", 0.6646, 0.5271, 0.4959], ["O", 0.8825, 0.4983, 0.504], ["Si", 0.3286, 0.5903, 0.7981], ["Hf", 0.9061, 0.7995, 0.5613], ["O", 0.3686, 0.212, 0.7278], ["O", 0.4925, 0.5182, 0.8885], ["O", 0.0821, 0.5625, 0.976], ["O", 0.4931, 0.2184, 0.5949], ["Hf", 0.9753, 0.9649, 0.9368], ["Si", 0.7855, 0.6017, 0.498], ["Hf", 0.4072, 0.2281, 0.543], ["O", 0.9102, 0.9245, 0.9948], ["O", 0.9592, 0.4179, 0.4365], ["O", 0.2478, 0.2988, 0.543], ["O", 0.0943, 0.1305, 0.5319], ["Si", 0.0425, 0.1208, 0.805], ["O", 0.9254, 0.1764, 0.7839], ["Si", 0.2009, 0.4834, 0.6893], ["O", 0.7975, 0.6978, 0.5328], ["O", 0.0651, 0.7462, 0.5532], ["O", 0.0807, 0.2177, 0.8398], ["O", 0.0421, 0.6146, 0.8977], ["Hf", 0.7149, 0.2003, 0.9398], ["Si", 0.0736, 0.8829, 0.8508], ["O", 0.5153, 0.8544, 0.7175], ["O", 0.3831, 0.456, 0.796], ["O", 0.6525, 0.6447, 0.6053], ["O", 0.5362, 0.3598, 0.7285], ["O", 0.6377, 0.9158, 0.8628], ["O", 0.9281, 0.5974, 0.802], ["Si", 0.5329, 0.3081, 0.6288], ["Hf", 0.3103, 0.9337, 0.4876], ["O", 0.5684, 0.3115, 0.9547], ["O", 0.9542, 0.3325, 0.8941], ["Si", 0.3035, 0.6643, 0.635], ["O", 0.4295, 0.6274, 0.6177], ["O", 0.8361, 0.5276, 0.8709], ["O", 0.3213, 0.7417, 0.6746], ["O", 0.1203, 0.623, 0.4344], ["Hf", 0.7147, 0.3222, 0.7087], ["O", 0.8108, 0.6811, 0.4588], ["O", 0.5044, 0.561, 0.5476], ["O", 0.7266, 0.3406, 0.9001], ["O", 0.1533, 0.9844, 0.4645], ["O", 0.568, 0.6982, 0.8474], ["O", 0.1572, 0.9456, 0.5759], ["O", 0.1291, 0.5702, 0.7178], ["O", 0.5558, 0.2883, 0.838], ["O", 0.1402, 0.0977, 0.7707], ["O", 0.643, 0.5219, 0.7992], ["O", 0.7776, 0.7536, 0.9805], ["Si", 0.0428, 0.2227, 0.8882], ["Hf", 0.292, 0.8476, 0.9217], ["Si", 0.8373, 0.3894, 0.8741], ["O", 0.7048, 0.7676, 0.7492], ["Si", 0.8377, 0.0373, 0.7043], ["O", 0.1123, 0.1427, 0.4051], ["O", 0.4663, 0.9608, 0.4612], ["O", 0.4212, 0.7547, 0.9004], ["O", 0.2084, 0.4137, 0.8683], ["Hf", 0.3345, 0.1077, 0.7716], ["O", 0.2, 0.8997, 0.8716], ["O", 0.7078, 0.2829, 0.7694], ["O", 0.6022, 0.6478, 0.4202], ["O", 0.3901, 0.8768, 0.9709], ["O", 0.0271, 0.9951, 0.8254], ["O", 0.1563, 0.9591, 0.9495], ["O", 0.2663, 0.4315, 0.9479], ["Si", 0.7994, 0.2246, 0.8014], ["Si", 0.0246, 0.0512, 0.6519], ["O", 0.4232, 0.3158, 0.6598], ["O", 0.1394, 0.8002, 0.7441], ["O", 0.7394, 0.1133, 0.8218], ["O", 0.0897, 0.3414, 0.7661], ["O", 0.2879, 0.8196, 0.5315], ["O", 0.512, 0.3455, 0.5168], ["O", 0.8143, 0.2852, 0.4719], ["Si", 0.7032, 0.6776, 0.9495], ["O", 0.6463, 0.2812, 0.658], ["Hf", 0.5331, 0.3499, 0.8944], ["O", 0.3767, 0.2863, 0.9017], ["O", 0.5649, 0.6892, 0.9601], ["O", 0.2333, 0.7406, 0.6036], ["Si", 0.0854, 0.6565, 0.9397], ["O", 0.1558, 0.2449, 0.9157], ["O", 0.9807, 0.1016, 0.8999], ["O", 0.8052, 0.0486, 0.9505], ["O", 0.9988, 0.7658, 0.9539], ["O", 0.9336, 0.9772, 0.7336], ["O", 0.3477, 0.6386, 0.8417], ["O", 0.366, 0.0796, 0.5208], ["O", 0.0315, 0.3294, 0.5049], ["O", 0.3041, 0.79, 0.4521], ["O", 0.2331, 0.546, 0.648], ["Hf", 0.107, 0.9618, 0.7242], ["O", 0.2174, 0.7066, 0.9391], ["Si", 0.8425, 0.5413, 0.7006], ["Si", 0.9208, 0.3805, 0.4804], ["O", 0.7218, 0.5094, 0.7249], ["Si", 0.7472, 0.6969, 0.6363], ["O", 0.0973, 0.9356, 0.6664], ["O", 0.8446, 0.775, 0.6143], ["O", 0.0585, 0.7647, 0.8238], ["O", 0.5591, 0.4363, 0.6103], ["O", 0.9709, 0.8599, 0.8852], ["Si", 0.0557, 0.0409, 0.566], ["Hf", 0.5509, 0.3867, 0.7899], ["O", 0.3198, 0.4409, 0.7133], ["Si", 0.6742, 0.7795, 0.8623], ["O", 0.6844, 0.7708, 0.6713], ["O", 0.4554, 0.5109, 0.4678], ["O", 0.8302, 0.3316, 0.8304], ["Si", 0.1483, 0.2508, 0.5126], ["O", 0.0674, 0.1356, 0.6899], ["O", 0.5995, 0.1475, 0.8996], ["O", 0.0498, 0.1229, 0.9821], ["O", 0.0418, 0.1077, 0.609], ["O", 0.1881, 0.557, 0.7952], ["O", 0.8872, 0.402, 0.6995], ["O", 0.6387, 0.132, 0.9901], ["Hf", 0.9286, 0.6717, 0.8574], ["Si", 0.1899, 0.8097, 0.5648], ["O", 0.7116, 0.9738, 0.7098], ["Hf", 0.0188, 0.2856, 0.717], ["O", 0.4673, 0.0543, 0.8045], ["Si", 0.4087, 0.3316, 0.7063], ["Hf", 0.7633, 0.6317, 0.7778], ["O", 0.7291, 0.7303, 0.9046]]}, "definitions": "The barrier for holes is the channel's valence edge less the insulator's, and that for electrons is the insulator's conduction edge less the channel's. By our own rule, the glass's valence edge passes over one filled level for every 20 anions, which in oxides usually puts it 0.2 to 0.7 eV under the highest, and with nitrogen can put it further. Its conduction edge passes over up to as many empty levels that are spread over fewer than ten atoms.", "run_times": ["r²SCAN and HSE06 on the channel's crystal in our DFT code (8 atoms): 44 s on 16 vCPUs (Intel Xeon).", "melt, quench and vibrations of the glass with PET-MAD, 6 runs (105 atoms): 2,410 to 2,754 s each on 4 vCPUs (AMD EPYC).", "r²SCAN relaxation of the glass in our DFT code, 6 runs (105 atoms): 123 to 707 s each on 16 vCPUs (AMD EPYC, Intel Xeon).", "levels of the glass in our DFT code, once with HSE06 and twice with dielectric-dependent PBE0, 6 runs (105 atoms): 325 to 522 s each on 16 vCPUs (AMD EPYC).", "melt and quench of the insulator on the channel with PET-MAD, 10 runs (239 atoms): 685 to 4,599 s each on 16 vCPUs (AMD EPYC, Intel Xeon).", "r²SCAN relaxation of the stack in our DFT code, 10 runs (239 atoms): 248 to 460 s each on 16 vCPUs (AMD EPYC, Intel Xeon)."]}